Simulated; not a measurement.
{"formula": "CsRb4KSb2", "space_group": "P-6m2", "property": "orbital make-up of the electronic states", "method": {"name": "r²SCAN+rVV10, with Löwdin's projections of the states", "program": "our DFT code", "known_error": "In our tests on 61 crystals, our DFT code and VASP agreed within 0.05 eV on a centre and 1 point on a share nine times in ten, but another choice of orbitals often changes a share by 10 to 60% of itself, and typically moves a centre by 0.1 eV, or by 0.3 for an early metal's d and 0.7 for a metal's p."}, "notes": ["Our DFT code projects the states on free atoms' orbitals, made orthogonal by Löwdin's method, and our own script averages over energy, so counts and shares are approximate.", "A shell's centre is the mean energy of the middle 80% of its filled states, over all its element's atoms, and its marks are the means around their 10% and 90% points. Its count includes its share of the bonds, so a formally empty shell has one too.", "Energies are from the valence-band top, and states are counted down to −17 eV. A shell may have gaps between its marks, so its centre is a mean and needn't be a level. Weight in a distant band can pull a mark far out, and the centre too.", "The shares of the highest filled and the lowest empty state are means over any states that are degenerate with them. Those within 0.3 eV can differ, since a flatter band nearby can outweigh that state.", "The empty d shell of Cs isn't projected on, so the other atoms' shares take in part of that weight.", "These states are calculated without spin–orbit coupling, which would split Cs 5p, Rb 4p and Sb 5p."], "caution": "Some of these results are doubtful; see the notes after them.", "values": {"filled_shells": {"Cs 5p": {"electrons_per_atom": 6.0, "centre_eV": -9.64, "lower_mark_eV": -9.7, "upper_mark_eV": -9.3}, "Rb 4p": {"electrons_per_atom": 6.0, "centre_eV": -12.59, "lower_mark_eV": -12.8, "upper_mark_eV": -12.3}, "K 3p": {"electrons_per_atom": 6.0, "centre_eV": -15.23, "lower_mark_eV": -15.3, "upper_mark_eV": -15.2}, "Sb 5s": {"electrons_per_atom": 1.8, "centre_eV": -7.41, "lower_mark_eV": -7.8, "upper_mark_eV": -7.1}, "Sb 5p": {"electrons_per_atom": 4.7, "centre_eV": -0.58, "lower_mark_eV": -1.1, "upper_mark_eV": -0.2}}, "shares_within_0.3_eV_of_the_valence_band_top_percent": {"Sb 5p": 87, "the rest": 13}, "shares_within_0.3_eV_of_the_conduction_band_bottom_percent": {"Sb 5s": 16, "Sb 5p": 13, "the rest": 71}, "shares_of_the_highest_filled_state_percent": {"Sb 5p": 86, "the rest": 14}, "shares_of_the_lowest_empty_state_percent": {"Sb 5s": 20, "the rest": 80}}, "structure": {"cell": {"a": 6.336, "c": 11.086}, "sites": [["Cs", "1a", 0, 0, 0], ["Rb", "2h", "1/3", "2/3", 0.3332], ["Rb", "2i", "2/3", "1/3", 0.1651], ["K", "1b", 0, 0, 0.5], ["Sb", "1c", "1/3", "2/3", 0], ["Sb", "1f", "2/3", "1/3", 0.5]], "relaxed_in": "r²SCAN+rVV10", "starting_structure": "a calculated one from the Open Quantum Materials Database"}, "ground_state": {"method": "r²SCAN+rVV10", "program": "our DFT code", "energy_above_hull_meV_per_atom": 41, "magnetic_order": "none"}, "notes_on_the_results": {"notes": ["The highest energy at which Cs 5p holds most of the states is −9.51 eV, and the next band begins 1.80 eV above that. The highest energy at which Rb 4p holds most of the states is −12.31 eV, and the next band begins 2.55 eV above that. The highest energy at which K 3p holds most of the states is −15.16 eV, and the next band begins 2.30 eV above that.", "The rest of the states lies in shells that aren't named, such as most elements' outer s, or in no orbital, as between the atoms. At the conduction-band bottom it is so large that the named shells are a poor description. Most metals' empty p shells aren't projected on, so their neighbours' counts and shares take in part of that weight.", "The remaining notes are on the crystal's structure and ground state.", "In r²SCAN+rVV10, a gap as narrow as this crystal's is often half the real one, or less."]}, "run_times": {"this_property": ["Our DFT code, r²SCAN+rVV10 single point with density of states (8 atoms, 108 k-points, 500-point k-mesh for the density of states): 30 s on 16 vCPUs (Intel Xeon)."]}}